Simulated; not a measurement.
{"molecule": "AlHBr", "what": "The cross section and rate for the ionisation of bromohydridoaluminium by electrons, with its polarisability, in the gas", "formula": "HAlBr", "about": "Each species is calculated as one molecule in vacuum, in its lowest form found. Molecules are chosen to fill series, and some have never been made.", "series": ["The ions of MHBr, in the gas", "The ions of AlBrX, in the gas", "The ions of AlHX, in the gas", "The ions of AlHₙBr, in the gas", "The ions of AlH₂₋ₙBrₙ, in the gas", "The ions of AlHBrₙ, in the gas"], "method": {"structure": "The lowest form found of the neutral, a doublet, from starts that the learned potential OrbMol-v2 proposed. It was relaxed in ωB97X-D3(BJ), in PySCF.", "cross_section": "The binary-encounter-Bethe (BEB) model of Kim and Rudd (Phys. Rev. A 50, 3954), a formula with no fitted constant, on the binding and kinetic energies of Hartree–Fock orbitals from PySCF 2.15.1. Those are in def2-TZVP. The level with the largest share (95%) of the orbital that ωB97X-D3(BJ)'s ion lacks is moved to ωB97M-V's vertical ionisation energy, as is any that lies above that, and the others keep Hartree–Fock's energies, which are often too deep. The rates depend strongly on those levels, so they're rougher than the peak. It's the total over all the ions that a collision gives, but leaves out excitation followed by autoionisation. Orbitals of like energies are listed together. Atoms beyond Ne have that basis uncontracted, and SBKJC core potentials, after Huo and Kim (Chem. Phys. Lett. 319, 576). Ionisation from those cores is left out.", "on_G₀W₀'s_levels": "The same sum, on ωB97X-D3(BJ)'s orbitals in that basis, with their binding energies from PySCF's G₀W₀ (density-fitted, by analytic continuation), and with no level moved. Each estimates a band of the photoelectron spectrum, without spin–orbit coupling, though beyond about 20 eV a real band often breaks up into satellites. Levels that DFT puts deeper than 40 eV only keep DFT's energies, and are marked so. A level's make-up is Löwdin's, in the free atoms' orbitals. Each spin has levels of its own, which only roughly stand for the ion's multiplets.", "dipole_and_polarisability": "ωB97M-V without its VV10 term, in PySCF, with all electrons in x2c-TZVPPall and diffuse functions. The polarisability is the electronic part alone, from the dipole in small static fields."}, "checks_against_measurements": ["On 13 measured peak cross sections of main-group molecules (etchants, CO2 and halides of Si, Ga, Ge and Sn), BEB on Hartree–Fock's levels is off by a mean of 1.54 Å² (20.6%), and it misses the limits that were set beforehand (20% in values, 50% in their differences, and 85% of those with the right sign). Its mean signed error is -9.8%, and its largest is 3.71 Å². Its differences between related molecules are 38% off, and 10 of the 11 that are clearly not zero have the right sign. On those 13, BEB on G₀W₀'s levels is off by 22.7%, and misses the limits too. On 7 more (alcohols, oxides of nitrogen and C2H2), which are too few to judge, the two are off by 12.5% and 20.6%, or 16.1% and 19.5% with a rough value for SiMe4.", "The rates, and the cross sections away from the peak, aren't checked.", "On 240 measured photoelectron bands up to 20 eV, of 50 small closed-shell molecules with no metal (matched in order), G₀W₀ is off by a mean of 0.24 eV (1.6%) and at most 1.0 eV, which passes the limit of 3% that was set beforehand. On 58 measured first bands of closed shells, many with heavy atoms, G₀W₀ is off by a mean of 0.15 eV (1.3%) and at most 0.5 eV, which passes the limit of 3% that was set beforehand. Radicals' aren't checked.", "On 16 measured polarisabilities (of hydrides, halides, three metallocenes and OsO4), ωB97M-V is off by a mean of 0.31 Å³ (3.6%), which passes the limit of 6% that was set beforehand, as do its trends. It had no case like this one, so this counts as unchecked."], "vertical_ionisation_energy_eV": {"ωB97M-V": 8.08, "PBE0-D3(BJ)": 8.26, "r²SCAN-D4": 8.29, "B2GP-PLYP-D3(BJ)": 8.16, "CCSD(T)": 8.14}, "Hartree–Fock_orbitals_[binding_eV,kinetic_eV,electrons]": [[8.7, 11.4, 1, "moved to the ionisation energy"], [11.3, 17.0, 1], [11.6, 16.7, 3], [12.1, 14.9, 1], [12.8, 15.6, 1], [14.5, 11.8, 1], [15.5, 10.4, 1], [27.8, 12.9, 2]], "BEB_cross_section_Å²": {"10 eV": 0.365, "12 eV": 0.834, "15 eV": 2.29, "20 eV": 4.48, "30 eV": 6.79, "50 eV": 8.01, "70 eV": 7.86, "100 eV": 7.16, "200 eV": 5.17, "500 eV": 2.82, "1000 eV": 1.66}, "its_peak": {"eV": 54, "Å²": 8.03}, "BEB_rate_coefficient_for_Maxwellian_electrons_m³_per_s": {"kT = 2 eV": {"value": 5e-16, "with_the_methods'_highest_and_lowest_ionisation_energies": [4.5e-16, 5e-16]}, "kT = 3 eV": {"value": 3.2e-15, "with_the_methods'_highest_and_lowest_ionisation_energies": [3e-15, 3.2e-15]}, "kT = 5 eV": {"value": 1.7e-14, "with_the_methods'_highest_and_lowest_ionisation_energies": [1.6e-14, 1.7e-14]}, "kT = 10 eV": {"value": 7.2e-14, "with_the_methods'_highest_and_lowest_ionisation_energies": [7.1e-14, 7.2e-14]}}, "on_G₀W₀'s_levels": {"G₀W₀_levels_[binding_eV,kinetic_eV,electrons,make-up]": [[8.5, 11.7, 1, "41% Al 3p, 30% Al 3s"], [11.1, 16.9, 3, "90% Br 4p"], [11.2, 16.8, 1, "93% Br 4p"], [11.8, 15.1, 1, "49% Br 4p, 28% H 1s"], [12.3, 15.6, 1, "51% Br 4p, 28% H 1s"], [14.0, 11.4, 1, "38% Br 4p, 33% Al 3s"], [14.6, 10.5, 1, "40% Al 3s, 29% Br 4p"], [23.9, 13.1, 2, "87% Br 4s"]], "BEB_cross_section_Å²": {"10 eV": 0.26, "12 eV": 0.83, "15 eV": 2.42, "20 eV": 4.72, "30 eV": 7.16, "50 eV": 8.42, "70 eV": 8.24, "100 eV": 7.49, "200 eV": 5.39, "500 eV": 2.94, "1000 eV": 1.72}, "its_peak": {"eV": 54, "Å²": 8.44}, "BEB_rate_coefficient_for_Maxwellian_electrons_m³_per_s": {"kT = 2 eV": 4.6e-16, "kT = 3 eV": 3.2e-15, "kT = 5 eV": 1.8e-14, "kT = 10 eV": 7.6e-14}, "agreement": "Its first level, at 8.46 eV, is 5% above ωB97M-V's vertical ionisation energy without its spin–orbit shift. Its peak is 5% above that on Hartree–Fock's levels, and its rate at kT = 3 eV is 1% below theirs."}, "in_ωB97M-V": {"dipole_moment_D": 1.65, "mean_polarisability_Å³": 8.82}, "atoms_in_ωB97X-D3(BJ)_Å": "Al 0.000 0.000 0.000; H 1.202 -1.050 -0.063; Br -0.411 0.900 2.038", "run_times": ["ωB97X-D3(BJ) relaxations of a neutral species, with its vibrations, and its single points in four functionals and with spin–orbit coupling, and its ions at that structure, its Hartree–Fock orbitals and its dipole in small fields, in PySCF (3 atoms): 181 s on 4 vCPUs (AMD EPYC).", "ωB97X-D3(BJ) single points of a neutral and its cation, with the neutral's Hartree–Fock orbitals and G0W0 levels, in PySCF (3 atoms): 31 s on 4 vCPUs (Intel Xeon)."]}